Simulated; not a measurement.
{"formula": "ZrVO4", "space_group": "P2/c", "property": "quasiparticle band gap", "method": {"name": "G₀W₀ from r²SCAN, without phonons or spin–orbit coupling, but for the values that name the coupling", "program": "VASP 6.6.1", "known_error": "In our tests on 16 magnetic insulators of 3d metals, G₀W₀ from r²SCAN missed the measured gap, mostly an optical one, by 0.35 eV on average and by 1.1 at worst, and was usually too narrow."}, "notes": ["The d orbitals of V are filled as in the ground state, but neither r²SCAN nor G₀W₀ has a U.", "Whether the gap is direct is judged in the zone of the magnetic cell, which is twice as large as the crystal's primitive cell and folds its bands.", "VASP gives the quasiparticle levels, in the ground state's magnetic order, and our own scripts extrapolate them in k-points and basis and interpolate them between k-points.", "The remaining notes are on the crystal's structure and ground state.", "r²SCAN+U can choose the wrong magnetic order, or give one to a crystal that really has none.", "A U can give moments to a compound with one d electron that really has none, as it does the metal SrVO₃, and VO₂, whose ions really pair."], "values": {"band_gap_eV": 1.86, "gap_type": "indirect, but nearly direct", "least_direct_gap_eV": 1.94, "numerical_error_eV": 0.2, "band_gap_with_spin_orbit_eV": 1.86, "band_gap_in_r²SCAN_eV": 0.83, "quasiparticle_weight_at_valence_top": 0.7, "quasiparticle_weight_at_conduction_bottom": 0.7}, "structure": {"cell": {"a": 4.865, "b": 5.153, "c": 5.022, "beta": 97}, "sites": [["Zr", "2e", 0, 0.2387, 0.25], ["V", "2f", 0.5, 0.6963, 0.25], ["O", "4g", 0.2377, 0.0811, 0.5958], ["O", "4g", 0.2548, 0.4345, 0.9836]], "relaxed_in": "r²SCAN+U (U = 1 eV on V)", "starting_structure": "a calculated one from the Alexandria database"}, "ground_state": {"method": "r²SCAN+U", "program": "our DFT code", "energy_above_hull_meV_per_atom": 5, "band_gap_eV": 1.36, "magnetic_order": "antiferromagnetic"}, "notes_on_the_results": {"notes": ["By their charge within the atoms' spheres, the states at the top are 68% V d and 19% O p, and those at the bottom 74% V d. In these runs r²SCAN's own gap is 0.83 eV. The electrons' permittivity ε∞, in the RPA on r²SCAN's orbitals, is 6.0 on the finest mesh. The quasiparticles' weights Z are 0.70 at the top and 0.70 at the bottom.", "Convergence: meshes of 8 and 12 k-points, with the screening and the empty bands cut off at 100 eV, put the two edge states 1.87 eV apart. Extrapolating the mesh changes that by +0.01 eV, and extrapolating the basis by −0.02 eV. These steps are numerical, and only their sum is G₀W₀'s gap. The basis's effect was found on a coarse mesh, in the chemical cell with parallel spins, with cutoffs of up to 400 eV, and carried to these states by a fit on their orbitals. The gap's numerical error is about ±0.20 eV, mostly from the basis.", "With spin–orbit coupling and the spins along c, the gap is 1.86 eV. The shifts are those of like states in PBEsol+U, at the edges' k-points and others near them in energy. They are found in a fixed potential, so any reordering of the d orbitals is left out. Self-consistent r²SCAN+U was tried first, but didn't finish, or didn't reach this state or find its like levels."]}, "run_times": {"this_property": ["Our DFT code, r²SCAN+U single point with band energies (24 atoms, 144 k-points, bands at 4 k-points, spin-polarised): 17 s on 16 vCPUs (AMD EPYC)."]}}